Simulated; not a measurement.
{"formula": "Cs2HPO3", "space_group": "Pnma", "property": "spin–orbit splittings at the band edges", "method": {"name": "r²SCAN with spin–orbit coupling", "program": "dft", "known_error": "In our tests on 11 semiconductors with no atom heavier than tellurium, r²SCAN's split-off energies were typically 5% under the measured ones (in Carrier and Wei, arXiv:cond-mat/0403409), while its gaps are usually too narrow, and its spin splittings have had only one test against measurement (Sakano et al., arXiv:1205.3005)."}, "notes": ["The bands, and so the gap, were made self-consistent with spin–orbit coupling, with no atom moved.", "The crystal has an inversion, which with time reversal keeps every level twofold, so no band's spins are split.", "Coordinates of k are in the reciprocal axes of the conventional cell.", "The remaining notes are on the crystal's structure and ground state.", "The gap in r²SCAN is typically 20 to 30% too narrow, by our tests."], "structure": {"cell": {"a": 8.261, "b": 6.415, "c": 11.029}, "sites": [["Cs", "4c", 0.0045, 0.25, 0.2203], ["Cs", "4c", 0.1645, 0.25, 0.581], ["H", "4c", 0.061, 0.25, 0.931], ["P", "4c", 0.2347, 0.25, 0.9179], ["O", "4c", 0.3007, 0.25, 0.0471], ["O", "8d", 0.2266, 0.5512, 0.3482]], "relaxed_in": "r²SCAN", "starting_structure": "a guess, made by putting other elements into another crystal's structure, and relaxing or resizing it with learned potentials"}, "values": {"r²SCAN_gap_without_the_coupling_eV": 5.53, "r²SCAN_gap_with_the_coupling_eV": 5.53, "valence_top_at": "Γ", "conduction_bottom_at": "near k = (0.35, 0.21, 0.04)", "valence_spin_splitting_meV": 0, "valence_spin_splitting_coefficient_α_eV_Å": 0, "conduction_spin_splitting_meV": 0, "conduction_spin_splitting_coefficient_α_eV_Å": 0}, "ground_state": {"method": "r²SCAN", "program": "dft", "energy_above_hull_meV_per_atom": 0, "magnetic_order": "none"}, "notes_on_the_results": {"notes": ["Without the coupling, neither edge is a threefold level that lies clear of the other bands, so no split-off energy is given."]}, "run_times": {"this_property": ["r²SCAN+SOC single point with band energies (28 atoms, 18 k-points, with a search for the band edges over many further k-points): 51 s on 16 vCPUs (Intel Xeon)."]}}